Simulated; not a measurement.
{"formula": "Mo6PtGa", "space_group": "Pm-3", "property": "relaxed structure and formation energy", "method": {"name": "r²SCAN", "program": "dft", "known_error": "On alloys and other crystals with few anions or none in our tests, it missed measured formation enthalpies by 0.05 eV per atom and volumes by 1.5% on average. Its competing phases and elements may have used any of our builds. Put on one zero, their energies agreed within 0.13 meV per atom in nine of ten, but about one magnetic run in fifty ended in another state."}, "notes": ["A learned potential took the relaxation's first steps, and DFT finished it. No distortion of lower symmetry was looked for, except any that an order of spins or orbitals brings, so the crystal may be unstable against one.", "The values with spin–orbit coupling rest on a further run, with no atom moved. All the others leave it out.", "The hull is built from a list of measured and predicted phases of these elements, in the same method. Most of those were relaxed by a learned potential and then loosely by DFT, which in a few left the potential's cell as it was.", "In our tests the cohesive energies of 22 transition metals missed by 0.4 eV per atom on average, and a compound carries its elements' errors in proportion.", "The states at the Fermi level are averaged over about 0.1 eV.", "The formation energy is relative to bcc Mo, fcc Pt and α-Ga.", "Our list of phases has no other structure of this formula, so none was compared."], "values": {"formation_energy_eV_per_atom": -0.154, "energy_above_hull_meV_per_atom": 26, "cohesive_energy_eV_per_atom": 5.44, "band_gap_eV": 0.0, "states_at_fermi_level_per_eV_per_atom": 0.59, "unenhanced_sommerfeld_coefficient_mJ_per_K2_per_mol_of_atoms": 1.38, "density_g_per_cm3": 11.41, "volume_Å3_per_atom": 15.29, "magnetic_order": "none", "formation_energy_with_spin_orbit_eV_per_atom": -0.156, "band_gap_with_spin_orbit_eV": 0.0, "states_at_fermi_level_with_spin_orbit_per_eV_per_atom": 0.61, "dimensions_of_bonding": 3, "is_polar": false, "nearest_neighbours_Å": {"Mo–Mo": 2.43, "Mo–Ga": 2.76, "Mo–Pt": 2.79}, "neighbours": {"Mo": "10 Mo (1 at 2.43, 1 at 2.53 and 8 at 3.04 Å), 2 Ga at 2.76 Å and 2 Pt at 2.79 Å", "Pt": "12 Mo at 2.79 Å [icosahedron]", "Ga": "12 Mo at 2.76 Å [icosahedron]"}, "lowest_mixture_of_other_formulas": [{"formula": "Mo3Ga", "space_group": "Pm-3n", "share_of_atoms": 0.5, "formation_energy_eV_per_atom": -0.187, "structure_is_from": "the Materials Project"}, {"formula": "MoPt", "space_group": "Pmma", "share_of_atoms": 0.25, "formation_energy_eV_per_atom": -0.348, "structure_is_from": "the Materials Project"}, {"formula": "Mo", "share_of_atoms": 0.25}], "energy_above_that_mixture_meV_per_atom": 26}, "structure": {"cell": {"a": 4.963}, "sites": [["Mo", "6f", 0.2553, 0, 0.5], ["Pt", "1a", 0, 0, 0], ["Ga", "1b", 0.5, 0.5, 0.5]], "relaxed_in": "r²SCAN", "before_relaxation": {"source": "a guess, made by putting other elements into another crystal's structure, and relaxing or resizing it with learned potentials", "space_group": "Pm-3", "cell": {"a": 4.962}, "sites": [["Mo", "6f", 0.2559, 0, 0.5], ["Pt", "1a", 0, 0, 0], ["Ga", "1b", 0.5, 0.5, 0.5]]}}, "notes_on_the_results": {"notes": ["The relaxed crystal is itself among the listed phases, one built by analogy with a form of V₆PtGa.", "No lower state came from starting with parallel spins."]}, "run_times": {"relaxation_and_ground_state": ["The learned potential PET-MAD, first guess at the structure, which DFT may not use (8 atoms): 17 s on 4 vCPUs (AMD EPYC).", "r²SCAN single point, 5 runs (8 atoms): from 6 s (250 k-points, light settings) to 10 s (686 k-points) on 4 vCPUs (Intel Xeon), summing to 41 s.", "r²SCAN relaxation (8 atoms, 432 k-points, 5 steps): 12 s on 4 vCPUs (Intel Xeon).", "r²SCAN single point with band energies (8 atoms, 432 k-points, bands at 139 k-points): 15 s on 4 vCPUs (Intel Xeon).", "r²SCAN single point with density of states (8 atoms, 128 k-points, 1,024-point k-mesh for the density of states): 11 s on 4 vCPUs (AMD EPYC).", "r²SCAN+SOC single point with density of states (8 atoms, 128 k-points, 1,024-point k-mesh for the density of states): 11 s on 16 vCPUs (AMD EPYC).", "Together these used 9.3 vCPU-minutes."]}}